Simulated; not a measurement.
{"formula": "Al2WO6", "space_group": "P4_2/mnm", "property": "electronic permittivity and Born charges", "method": {"name": "HSE06 perturbation theory, with the ions held, on the structure from r²SCAN", "program": "dft", "known_error": "In our tests of HSE06 on 19 crystals without moments, the electronic permittivity was typically 2% from the measured one, and at worst 35% too low."}, "notes": ["The indices and the reflectance, at normal incidence, hold well below the gap and above the vibrations, and the polarisability is by Clausius and Mossotti's relation. A single permittivity is a mean over directions, and the single index and the reflectance follow from the mean electronic permittivity. The principal indices are listed lowest first, and the birefringence is their spread.", "Tensors have x along a and y in the plane of a and b, and a Born tensor is that of the atom at its site's listed position, with a row for each direction of the field. An element's sites are numbered in the structure's order.", "The structure's stability wasn't tested in HSE06.", "The values leave out spin–orbit coupling.", "The remaining notes are on the crystal's structure and ground state.", "The gap in r²SCAN is typically 20 to 30% too narrow, by our tests."], "values": {"electronic_permittivity": 4.24, "refractive_index": 2.06, "principal_refractive_indices": [2.023, 2.023, 2.127], "birefringence": 0.104, "reflectance_below_the_gap": 0.12, "electronic_polarisability_Å3_per_formula_unit": 10.7, "electronic_permittivity_tensor": [[4.09, 0, 0], [0, 4.09, 0], [0, 0, 4.52]], "born_charges_e": [{"site": "Al", "mean": 3.52, "tensor": [[3.42, 0.42, 0], [0.42, 3.42, 0], [0, 0, 3.71]]}, {"site": "W", "mean": 7.43, "tensor": [[7.02, 0.48, 0], [0.48, 7.02, 0], [0, 0, 8.25]]}, {"site": "O1", "mean": -2.46, "tensor": [[-2.86, -1.48, 0], [-1.48, -2.86, 0], [0, 0, -1.65]]}, {"site": "O2", "mean": -2.39, "tensor": [[-2.03, -0.75, -0.82], [-0.75, -2.03, -0.82], [-0.69, -0.69, -3.09]]}]}, "structure": {"cell": {"a": 4.486, "c": 8.604}, "sites": [["Al", "4e", 0, 0, 0.3359], ["W", "2a", 0, 0, 0], ["O", "4f", 0.3048, 0.3048, 0], ["O", "8j", 0.3017, 0.3017, 0.3338]], "relaxed_in": "r²SCAN", "starting_structure": "a calculated one from the Alexandria database"}, "ground_state": {"method": "r²SCAN", "program": "dft", "energy_above_hull_meV_per_atom": 13, "magnetic_order": "none"}, "run_times": {"this_property": ["HSE06 single point (18 atoms, 32 k-points): 10 s on 16 vCPUs (AMD EPYC).", "HSE06 DFPT permittivity and Born charges with their ground state (18 atoms, 32 k-points): 2.3 min on 16 vCPUs (AMD EPYC).", "Together these used 39 vCPU-minutes."]}}